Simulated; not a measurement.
{"formula": "GeO2", "space_group": "Pna2_1", "property": "relaxed structure and formation energy", "method": {"name": "r²SCAN", "program": "dft", "known_error": "On oxides and halides in our tests, it missed measured formation enthalpies by 0.07 eV per atom and volumes by 1% on average. Its competing phases and elements may have used any of our builds. Put on one zero, their energies agreed within 0.13 meV per atom in nine of ten, but about one magnetic run in fifty ended in another state."}, "notes": ["A learned potential took the relaxation's first steps, and DFT finished it. No distortion of lower symmetry was looked for, except any that an order of spins or orbitals brings, so the crystal may be unstable against one.", "The hull is built from a list of measured and predicted phases of these elements, in the same method. Most of those were relaxed by a learned potential and then loosely by DFT, which in a few left the potential's cell as it was.", "A label such as O1 counts that element's sites, in the structure's order.", "The formation energy is relative to diamond Ge and O₂ molecules.", "The gap in r²SCAN is typically 20 to 30% too narrow, by our tests."], "structure": {"cell": {"a": 5.147, "b": 7.116, "c": 5.051}, "sites": [["Ge", "4a", 0.0668, 0.1247, 0], ["O", "4a", 0.0287, 0.08, 0.3379], ["O", "4a", 0.1111, 0.674, 0.4196]], "relaxed_in": "r²SCAN", "before_relaxation": {"source": "a calculated one from the Alexandria database", "space_group": "Pna2_1", "cell": {"a": 5.234, "b": 7.257, "c": 5.138}, "sites": [["Ge", "4a", 0.0606, 0.1247, 0], ["O", "4a", 0.027, 0.0789, 0.3361], ["O", "4a", 0.1195, 0.6768, 0.4208]]}}, "values": {"formation_energy_eV_per_atom": -1.745, "energy_above_hull_meV_per_atom": 73, "cohesive_energy_eV_per_atom": 4.93, "band_gap_eV": 4.41, "gap_is_direct": false, "least_direct_gap_eV": 4.52, "density_g_per_cm3": 3.76, "volume_Å3_per_atom": 15.42, "magnetic_order": "none", "dimensions_of_bonding": 3, "is_polar": true, "nearest_neighbours_Å": {"Ge–O": 1.74}, "neighbours": {"Ge": "4 O (2 at 1.74 and 2 at 1.75 Å) [GeO₄ tetrahedron, angles 106 to 115°]", "O1": "2 Ge at 1.74 and 1.75 Å (130° apart)", "O2": "2 Ge at 1.74 and 1.75 Å (128° apart)"}, "shortest_distances_of_other_pairs_Å": {"Ge–Ge": 3.13}, "lowest_mixture_of_other_formulas": [{"formula": "Ge7O16", "space_group": "P-43m", "share_of_atoms": 0.697, "formation_energy_eV_per_atom": -1.255, "structure_is_from": "the Materials Project"}, {"formula": "Ge2O3", "space_group": "R-3", "share_of_atoms": 0.303, "formation_energy_eV_per_atom": -1.557, "structure_is_from": "OQMD"}], "energy_above_that_mixture_meV_per_atom": -399}, "measured": ["Measured on GeO2 (rutile, P42/mnm): band gap 4.68 eV.", "Measured on GeO2 (rutile, P42/mnm): band gap 4.68 eV (10 K, optical absorption).", "Measured on GeO2 (tetragonal, P42/mnm): cohesive energy 4.9919 eV per atom (0 K).", "Measured on GeO2 (phase not stated): cohesive energy 5.01 eV per atom (heats of formation).", "Measured on GeO2 (α): density 6.239 g/cm³.", "Measured on GeO2 (rutile, P42/mnm): density 6.2777 g/cm³ (298 K, X-ray density).", "Measured on GeO2 (tetragonal, P42/mnm): density 6.28 g/cm³ (single crystal).", "Measured on GeO2 (amorphous): formation enthalpy -540 kJ/mol.", "Measured on GeO2 (P3121): formation enthalpy -550 kJ/mol (298 K, thermochemical tables).", "Measured on GeO2 (phase not stated): formation enthalpy -536.8 kJ/mol (298 K).", "Measured on GeO2 (P42/mnm): volume 9.21 Å³/atom (diffraction).", "Measured on GeO2 (P42/mnm): volume 9.23 Å³/atom (diffraction).", "Measured on GeO2 (P42/mnm): volume 9.20 Å³/atom (diffraction)."], "notes_on_the_results": {"notes": ["Through its 4 O, Ge shares corners with 4 Ge (Ge–O–Ge 128 to 130°).", "The crystal lies 73 meV per atom above another structure of this formula, one from the Materials Project in space group P4_2/mnm. That structure has a formation energy of −1.818 eV per atom and 9.3 Å³ per atom, and is listed with 6 atoms in its primitive cell. On its own mesh of k-points, that structure's gap is 2.5 eV in r²SCAN.", "No moments survive from a start with parallel spins.", "The band gap is indirect, from the zone-boundary point k = (0, 0.5, 0.5) to Γ. The least direct gap lies at Γ. Here k is in the reciprocal axes of the conventional cell."]}, "run_times": {"relaxation_and_ground_state": ["The learned potential PET-MAD, first guess at the structure, which DFT may not use (12 atoms): 12 s on 4 vCPUs (Intel Xeon).", "r²SCAN single point, 2 runs (12 atoms): 16 s (200 k-points) and 18 s (72 k-points, spin-polarised) on 4 vCPUs (AMD EPYC).", "r²SCAN relaxation (12 atoms, 72 k-points, 5 steps): 16 s on 4 vCPUs (AMD EPYC).", "r²SCAN single point with band energies, 3 runs (12 atoms, 72 k-points): from 10 s (bands at 6 k-points) to 26 s (bands at 91 k-points) on 4 vCPUs (AMD EPYC), summing to 47 s.", "Together these used 7.3 vCPU-minutes."]}}